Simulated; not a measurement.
{"formula": "LaZnSbO", "space_group": "R-3m", "property": "band gap", "method": {"name": "HSE06, without phonons or spin–orbit coupling, but for the values that name the coupling", "program": "dft", "known_error": "In our tests on 27 semiconductors to which it gave under 1 eV, HSE06 missed the measured gap by 0.2 eV on average."}, "notes": ["The change that spin–orbit coupling makes to the gap is from HSE06 made self-consistent with it.", "In our tests on 16 gaps under 4 eV, HSE06 with the coupling was 0.2 eV narrower than measured on average, and it can be 1 eV narrower in an ionic crystal.", "Coordinates of k are in the reciprocal axes of the conventional cell."], "caution": "The crystal's structure or ground state is in some doubt; see the notes after the results.", "values": {"band_gap_eV": 0.87, "gap_type": "indirect", "valence_top_at": "zone-boundary point k = (0, 0, 1.5)", "conduction_bottom_at": "Γ", "least_direct_gap_eV": 0.96, "least_direct_gap_at": "Γ", "band_gap_with_spin_orbit_eV": 0.64, "least_direct_gap_with_spin_orbit_eV": 0.73}, "structure": {"cell": {"a": 4.271, "c": 33.594}, "sites": [["La", "6c", 0, 0, 0.1233], ["Zn", "6c", 0, 0, 0.3051], ["Sb", "6c", 0, 0, 0.388], ["O", "6c", 0, 0, 0.1921]], "relaxed_in": "r²SCAN", "starting_structure": "a guess, made by putting other elements into a structure that a learned potential had relaxed, and scaling its cell"}, "ground_state": {"method": "r²SCAN", "program": "dft", "energy_above_hull_meV_per_atom": 79, "band_gap_eV": 0.5, "band_gap_with_spin_orbit_eV": 0.31, "magnetic_order": "none"}, "notes_on_the_results": {"notes": ["At their nearest, the two edges' k-points lie 0.28 Å⁻¹ apart.", "The remaining notes are on the crystal's structure and ground state.", "The crystal lies 79 meV per atom above another structure of this formula, one from the Materials Project in space group P4/nmm."]}, "run_times": {"this_property": ["HSE06 single point with band energies, 2 runs (8 atoms): 9 s (25 k-points, bands at 1 k-point) and 22 s (100 k-points, bands at 3 k-points) on 16 vCPUs (AMD EPYC).", "HSE06+SOC single point with band energies (8 atoms, 25 k-points, bands at 1 k-point): 39 s on 16 vCPUs (AMD EPYC).", "Together these used 19 vCPU-minutes."]}}